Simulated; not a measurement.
{"formula": "Cu3PSe4", "space_group": "I-42m", "property": "infrared spectrum", "method": {"name": "r²SCAN, from the harmonic vibrations at Γ and the Born charges", "program": "dft", "known_error": "In our tests of r²SCAN on 200 measured infrared and Raman lines of 41 crystals, half of the frequencies were within 1.6% and nine in ten within 7%, soft ones worst, but no intensity was compared with a measurement."}, "notes": ["By symmetry, the optical modes are 2A1 + 2B1, seen in Raman spectra alone; 4B2 + 6E, seen in both Raman and infrared spectra; and A2, seen in neither.", "Only a few kinds of bond are examined in naming a mode's motion, so it may also stretch others.", "The lines are at their harmonic, transverse frequencies. Stability away from Γ wasn't calculated. Intensities are areas, averaged over directions and for a mole of the formula as it's written. A relative one has the largest as 100, and is null where symmetry forbids the line. Brackets give the direction of the field that is absorbed. Only the main shares of the kinetic energy are given.", "The remaining notes are on the crystal's structure and ground state.", "r²SCAN puts Cu's and Ag's filled d levels too high, so such a compound's gap is typically 0.6 to 1.1 eV too narrow, and can close."], "caution": "Some of these results are doubtful; see the notes after them.", "structure": {"cell": {"a": 5.497, "c": 10.826}, "sites": [["Cu", "2a", 0, 0, 0], ["Cu", "4d", 0, 0.5, 0.25], ["P", "2b", 0, 0, 0.5], ["Se", "8i", 0.239, 0.239, 0.3767]], "relaxed_in": "r²SCAN", "starting_structure": "a calculated one from the Open Quantum Materials Database"}, "values": {"infrared_active_lines": 10, "strongest_line_cm-1": null}, "ground_state": {"method": "r²SCAN", "program": "dft", "energy_above_hull_meV_per_atom": 0, "magnetic_order": "none"}, "notes_on_the_results": {"notes": ["In r²SCAN the least direct gap is only 0.28 eV, under our limit of 0.3 eV, below which the response to a field may not be converged. So the spectrum's numbers are only as calculated, and none but the number of lines counts as a value.", "The Born charges, as means over directions and each element's atoms, are 0.91 for Cu, 2.35 for P and −1.27 for Se. A line's dipole needn't follow from the mean Born charges, since their principal values run from −2.14 to −0.74 for Se.", "The highest longitudinal wave lies at 361 cm⁻¹."]}, "run_times": {"this_property": ["r²SCAN DFPT Γ-point phonons, permittivity and Born charges with their ground state (8 atoms, 245 k-points, further k-points of its own for the field's response): 82 s on 16 vCPUs (AMD EPYC)."]}}